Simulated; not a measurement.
{"formula": "BaZrS3", "space_group": "C2/m", "property": "orbital make-up of the electronic states", "method": {"name": "r²SCAN+rVV10, with Löwdin's projections of the states", "program": "our DFT code", "known_error": "In our tests on 61 crystals, our DFT code and VASP agreed within 0.05 eV on a centre and 1 point on a share nine times in ten, but another choice of orbitals often changes a share by 10 to 60% of itself, and typically moves a centre by 0.1 eV, or by 0.3 for an early metal's d and 0.7 for a metal's p."}, "notes": ["Our DFT code projects the states on free atoms' orbitals, made orthogonal by Löwdin's method, and our own script averages over energy, so counts and shares are approximate.", "A shell's centre is the mean energy of the middle 80% of its filled states, over all its element's atoms, and its marks are the means around their 10% and 90% points. Its count includes its share of the bonds, so a formally empty shell has one too.", "Energies are from the valence-band top, and states are counted down to −17 eV. A shell may have gaps between its marks, so its centre is a mean and needn't be a level. Weight in a distant band can pull a mark far out, and the centre too.", "The shares of the highest filled and the lowest empty state are means over any states that are degenerate with them. Those within 0.3 eV can differ, since a flatter band nearby can outweigh that state.", "The rest of the states lies in shells that aren't named, such as most elements' outer s, or in no orbital, as between the atoms. Most metals' empty p shells aren't projected on, so their neighbours' counts and shares take in part of that weight.", "The empty d shell of Ba is projected on for the shares, and not for the counts.", "The d shell of Ba is wide enough to take in part of the neighbours' states, so its weight in the filled states can be too high.", "These states are calculated without spin–orbit coupling, which would split Ba 5p."], "caution": "The crystal's structure or ground state is in some doubt; see the notes after the results.", "structure": {"cell": {"a": 11.947, "b": 6.866, "c": 6.343, "beta": 100.54}, "sites": [["Ba", "4i", 0.3347, 0, 0.2664], ["Zr", "2a", 0, 0, 0], ["Zr", "2c", 0, 0, 0.5], ["S", "4i", 0.1711, 0, 0.8108], ["S", "8j", 0.0863, 0.2527, 0.2817]], "relaxed_in": "r²SCAN+rVV10", "starting_structure": "a calculated one from the Alexandria database"}, "values": {"filled_shells": {"Ba 5p": {"electrons_per_atom": 6.0, "centre_eV": -12.63, "lower_mark_eV": -13.2, "upper_mark_eV": -11.6}, "Zr 4d": {"electrons_per_atom": 2.7, "centre_eV": null, "lower_mark_eV": null, "upper_mark_eV": -1.7}, "S 3p": {"electrons_per_atom": 4.9, "centre_eV": -2.17, "lower_mark_eV": -3.6, "upper_mark_eV": -0.6}}, "shares_within_0.3_eV_of_the_valence_band_top_percent": {"S 3p": 94, "Zr 4d": 2, "Ba 5d": 2, "the rest": 2}, "shares_within_0.3_eV_of_the_conduction_band_bottom_percent": {"Zr 4d": 66, "S 3p": 24, "Ba 5d": 5, "the rest": 6}, "shares_of_the_highest_filled_state_percent": {"S 3p": 97, "Ba 5d": 1, "the rest": 2}, "shares_of_the_lowest_empty_state_percent": {"Zr 4d": 75, "S 3p": 14, "Ba 5d": 6, "the rest": 5}}, "ground_state": {"method": "r²SCAN+rVV10", "program": "our DFT code", "energy_above_hull_meV_per_atom": 65, "magnetic_order": "none"}, "notes_on_the_results": {"notes": ["Part of Zr 4d lies far down, among the s bands, which pull its lower mark down to −10.5 eV, and can pull its centre too, which comes out at −3.51 eV, so neither is given as a value.", "The highest energy at which Ba 5p holds most of the states is −12.30 eV, with no empty range between that and the next filled states.", "The remaining notes are on the crystal's structure and ground state.", "The crystal lies 65 meV per atom above another structure of this formula, one from the Materials Project in space group Pnma.", "In r²SCAN+rVV10, a gap as narrow as this crystal's is often half the real one, or less."]}, "run_times": {"this_property": ["Our DFT code, r²SCAN+rVV10 single point with density of states, 2 runs (10 atoms, 5×5×5 k-mesh, 900-point k-mesh for the density of states): 19 to 56 s each on 16 vCPUs.", "Of these, the runs added for the analysis of the shells (methods run: r²SCAN+rVV10) used 5.1 vCPU-minutes.", "Of these, the runs added for the analysis of the band edges (methods run: r²SCAN+rVV10) used 15 vCPU-minutes.", "A calculation may also rest on runs that weren't added for it."]}}